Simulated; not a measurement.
{"formula": "LaMgSb3", "space_group": "Pbcm", "property": "electric field gradients and quadrupole couplings", "method": {"name": "r²SCAN+rVV10", "program": "dft", "known_error": "In our tests on 74 crystals, 83 quadrupole couplings of various elements lay typically 10% from the measured ones, and within 25% four times in five, though small ones can be far off."}, "notes": ["The gradients are for atoms at rest. Vzz is the tensor's principal value of largest size. A coupling is the size of eQVzz/h, for the isotope's tabulated quadrupole moment Q (Stone, IAEA, INDC(NDS)-0833, 2021). A site's number counts its element's sites in the structure's order.", "Spin–orbit coupling is left out, which can move the gradients at and beside Sb. In our tests it moved some heavy elements' by next to nothing, and Bi's in Bi₂Se₃ by over half."], "caution": "Some of these results are doubtful; see the notes after them.", "values": {"sites": {"La": {"Vzz_1e21_V_per_m2": -5.65, "asymmetry": 0.14, "isotope": "139La", "quadrupole_coupling_size_MHz": 28.1, "highest_NQR_line_MHz": 6.01}, "Mg": {"Vzz_1e21_V_per_m2": -0.37, "asymmetry": 0.84, "isotope": "25Mg", "quadrupole_coupling_size_MHz": 1.76, "highest_NQR_line_MHz": 0.479}, "Sb1": {"Vzz_1e21_V_per_m2": -37.9, "asymmetry": 0.13, "Vzz_axis": "along a", "isotope": "121Sb", "quadrupole_coupling_size_MHz": 497, "highest_NQR_line_MHz": 149}, "Sb2": {"Vzz_1e21_V_per_m2": 30.6, "asymmetry": 0.24, "Vzz_axis": "towards a neighbouring Sb", "isotope": "121Sb", "quadrupole_coupling_size_MHz": 402, "highest_NQR_line_MHz": 119}, "Sb3": {"Vzz_1e21_V_per_m2": 34.3, "asymmetry": 0.33, "Vzz_axis": "towards a neighbouring Sb", "isotope": "121Sb", "quadrupole_coupling_size_MHz": 450, "highest_NQR_line_MHz": 132}}}, "structure": {"cell": {"a": 13.48, "b": 6.131, "c": 6.727}, "sites": [["La", "4d", 0.1845, -0.0016, 0.25], ["Mg", "4c", 0.5929, 0.25, 0], ["Sb", "4c", 0.9993, 0.25, 0], ["Sb", "4d", 0.2687, 0.4872, 0.25], ["Sb", "4d", 0.4209, 0.1545, 0.25]], "relaxed_in": "r²SCAN+rVV10", "starting_structure": "a calculated one from the Alexandria database"}, "ground_state": {"method": "r²SCAN+rVV10", "program": "dft", "energy_above_hull_meV_per_atom": 63, "magnetic_order": "none"}, "notes_on_the_results": {"notes": ["By Löwdin's projections, Sb1's p orbital along the axis of Vzz holds 1.38 electrons, and the two across it 1.02 each on average; Sb2's p orbital along the axis of Vzz holds 1.01 electrons, and the two across it 1.42 each on average; Sb3's p orbital along the axis of Vzz holds 1.03 electrons, and the two across it 1.45 each on average. These counts move charge from anions to cations, so they compare only between sites with like neighbours, and to about 0.03 electron. In our tests such counts followed large changes of a gradient, but not always those of about 10%.", "At La and Mg, a coarser mesh of k-points may change the gradient by up to a quarter, or by 0.04 × 10²¹ V/m² where it is small.", "Where the asymmetry is near 1, Vzz's sign and axis say little."]}, "run_times": {"this_property": ["r²SCAN+rVV10 single point with electric field gradients, 2 runs (20 atoms): 24 s (336 k-points) and 29 s (168 k-points) on 16 vCPUs.", "r²SCAN+rVV10 single point (20 atoms, 168 k-points): 37 s on 16 vCPUs (Intel Xeon).", "Together these used 24 vCPU-minutes."]}}